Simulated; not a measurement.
{"formula": "KCr4VSe8", "space_group": "P-1", "property": "relaxed structure and formation energy", "method": {"name": "r²SCAN", "program": "dft", "known_error": "On compounds other than oxides and halides in our tests, it missed measured formation enthalpies by 0.06 eV per atom and volumes by 1.6% on average. Its competing phases and elements may have used any of our builds. Put on one zero, their energies agreed within 0.13 meV per atom in nine of ten, but about one magnetic run in fifty ended in another state."}, "notes": ["A learned potential took the relaxation's first steps, and DFT finished it. No distortion of lower symmetry was looked for, except any that an order of spins or orbitals brings, so the crystal may be unstable against one.", "In our tests the cohesive energies of 22 transition metals missed by 0.4 eV per atom on average, and a compound carries its elements' errors in proportion.", "A label such as Cr1 counts that element's sites, in the structure's order.", "The formation energy is relative to bcc K, antiferromagnetic bcc Cr, bcc V and trigonal Se.", "r²SCAN can choose the wrong magnetic order, or give one to a crystal that really has none."], "caution": "Some of these results are doubtful; see the notes after them.", "values": {"formation_energy_eV_per_atom": -0.962, "cohesive_energy_eV_per_atom": 3.8, "band_gap_eV": 0.32, "gap_is_direct": false, "least_direct_gap_eV": 0.4, "density_g_per_cm3": 5.04, "volume_Å3_per_atom": 21.9, "magnetic_order": "ferromagnetic", "kind_of_order_is_decided_in_this_method": true, "net_moment_μB_per_formula_unit": 14.0, "dimensions_of_bonding": 3, "is_polar": false, "nearest_neighbours_Å": {"Cr–Se": 2.49, "V–Se": 2.52, "K–Se": 3.46}, "neighbours": {"K": "10 Se at 3.46 to 3.79 Å and 2 K at 3.69 Å", "Cr1 and Cr2": "6 Se at 2.49 to 2.66 Å [CrSe₆ octahedron, angles 84 to 97°]", "V": "6 Se (2 at 2.52, 2 at 2.55 and 2 at 2.56 Å) [VSe₆ octahedron, angles 87 to 93°]", "Se1": "2 V at 2.52 and 2.55 Å, 2 Cr at 2.52 and 2.55 Å and 1 K at 3.79 Å", "Se2": "5 Cr (1 at 2.55, 1 at 2.65 and 3 at 2.66 Å)", "Se3": "3 Cr (1 at 2.49, 1 at 2.50 and 1 at 2.51 Å) and 2 K at 3.69 and 3.75 Å", "Se4": "2 Cr at 2.50 Å, 1 V at 2.56 Å and 2 K at 3.46 and 3.52 Å"}, "shortest_distances_of_other_pairs_Å": {"Cr–Cr": 3.17, "Cr–V": 3.52, "V–V": 3.69}}, "structure": {"cell": {"a": 3.691, "b": 9.124, "c": 9.581, "alpha": 104.71, "beta": 100.29, "gamma": 90.13}, "sites": [["K", "1a", 0, 0, 0], ["Cr", "2i", 0.1632, 0.475, 0.3155], ["Cr", "2i", 0.2076, 0.835, 0.4092], ["V", "1e", 0.5, 0.5, 0], ["Se", "2i", 0.0784, 0.6549, 0.1527], ["Se", "2i", 0.2612, 0.3453, 0.5245], ["Se", "2i", 0.3243, 0.0113, 0.6603], ["Se", "2i", 0.4056, 0.6779, 0.8296]], "relaxed_in": "r²SCAN", "before_relaxation": {"source": "a calculated one, made by putting other elements into a structure from the Materials Project or the Crystallography Open Database and relaxing it with the learned potential PET-OMat", "space_group": "C2/m", "cell": {"a": 18.971, "b": 3.692, "c": 9.11, "beta": 104.99}, "sites": [["K", "2a", 0, 0, 0], ["Cr", "4i", 0.1574, 0, 0.4754], ["Cr", "4i", 0.2045, 0, 0.8334], ["V", "2d", 0, 0.5, 0.5], ["Se", "4i", 0.0759, 0, 0.6559], ["Se", "4i", 0.2621, 0, 0.3454], ["Se", "4i", 0.329, 0, 0.0112], ["Se", "4i", 0.4142, 0, 0.6773]]}}, "notes_on_the_results": {"notes": ["The crystal's relaxation began in space group C2/m with 14 atoms in the primitive cell, and didn't keep that symmetry.", "Through its 6 Se, Cr1 shares a face with 1 Cr, edges with 4 Cr and 2 V, and corners with 4 Cr (Cr–Se–Cr 128 to 133°). Through its 6 Se, Cr2 shares a face with 1 Cr, edges with 4 Cr, and corners with 4 Cr (Cr–Se–Cr 128 to 133°) and 2 V. Through its 6 Se, V shares edges with 4 Cr and 2 V, and corners with 4 Cr. That count leaves out K.", "No energy above the hull was calculated in this method.", "The band gap is indirect, from a point near k = (0.12, 0.38, 0.21) to the zone-boundary point k = (0.5, 0.5, −0.5). Both edges of the gap belong to the majority spin. The least direct gap within one spin lies at a point near k = (0.14, 0.22, 0.18). Here k is in the reciprocal axes of the conventional cell.", "Without a U, the gap in r²SCAN of a compound with moments on an open d shell can be several times too narrow.", "The d electrons can settle in several states here, and a plain start needn't reach the lowest. So after a first relaxation and search of the magnetic orders, the DFT code searched for it, on coarse settings and with no symmetry imposed. The r²SCAN structure and order were then found again, starting from that search's orbitals. A lower state may still exist, as in a larger cell. Each search of the orbitals was also tried with a negligible U, of 10⁻⁶ eV, which can change where it ends. The crystal isn't compared with competing phases, since their orbitals weren't searched in that way."]}, "run_times": {"relaxation_and_ground_state": ["The learned potential PET-OMat, first guess at the structure, which DFT may not use (14 atoms): 8 s on 4 vCPUs (AMD EPYC).", "r²SCAN single point (14 atoms, 40 k-points, spin-polarised): 37 s on 4 vCPUs (Intel Xeon).", "r²SCAN single point, 34 runs: from 5 s (14 atoms, 192 k-points, light settings) to 5.8 min (56 atoms, 108 k-points, spin-polarised) on 16 vCPUs, summing to 38 min.", "r²SCAN relaxation, 5 runs (spin-polarised): from 31 s (14 atoms, 80 k-points, 5 steps) to 56 s (14 atoms, 80 k-points, 6 steps) on 16 vCPUs, summing to 3.7 min.", "r²SCAN search for the lowest filling of the orbitals, 2 runs (14 atoms, 10 k-points, spin-polarised, light settings): 35 s to 2.2 min each on 8 vCPUs (Intel Xeon).", "r²SCAN search for the lowest filling of the orbitals, 2 runs (14 atoms, 12 k-points, spin-polarised, light settings): 78 s to 2.2 min each on 4 vCPUs (Intel Xeon).", "r²SCAN search for the lowest filling of the orbitals, 2 runs (28 atoms, 6 k-points, spin-polarised, light settings): 2.2 to 3.3 min each on 16 vCPUs (Intel Xeon).", "r²SCAN single point (14 atoms, 80 k-points, spin-polarised): 5.6 min on 8 vCPUs (Intel Xeon).", "r²SCAN single point, 45 runs: from 59 s (14 atoms, 72 k-points, light settings) to 22 min (28 atoms, 36 k-points, spin-polarised, light settings) on 4 vCPUs (Intel Xeon), summing to 6.9 h.", "r²SCAN single point (56 atoms, 18 k-points, spin-polarised, light settings): 8.0 min on 16 vCPUs (Intel Xeon).", "r²SCAN relaxation (14 atoms, 72 k-points, spin-polarised, 7 steps): 21 min on 4 vCPUs (Intel Xeon).", "r²SCAN relaxation, 6 runs (spin-polarised): from 3.0 min (14 atoms, 144 k-points, 2 steps) to 49 min (56 atoms, 18 k-points, 6 steps) on 16 vCPUs (Intel Xeon), summing to 97 min.", "r²SCAN single point with band energies (14 atoms, 144 k-points, bands at 251 k-points, spin-polarised): 2.5 min on 16 vCPUs (Intel Xeon).", "r²SCAN single point with band energies, 2 runs (14 atoms, 144 k-points, spin-polarised): 7.9 min (bands at 52 k-points) and 8.8 min (bands at 30 k-points) on 4 vCPUs (Intel Xeon).", "Together these used 73 vCPU-hours."]}}